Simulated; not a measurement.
{"material": "amorphous SiO₂/largely crystalline HfO₂ with an oxide layer of 50% Ho and 50% W", "family": "dipole layers between amorphous silica and largely crystalline hafnia", "design": {"dopant": "W", "codopant": "Ho", "share": 50}, "added_cations_1e14_per_cm2": {"Ho": 3.63, "W": 3.63}, "method": "Learned potentials made this structure. NEP89 quenched the two films, and PET-MAD relaxed them, and then, with every mass set to 25 u, melted the middle of the stack at 5000 K, held it at 3200 K for 4.5 ps, cooled it to 1400 K in 9 ps and then to 100 K, and relaxed it. r²SCAN in our DFT code at 500 eV (PAW, Γ point, dipole correction) then relaxed it for up to 12 steps, towards 0.12 eV/Å. Atoms tagged 0 stayed where the potentials put them, and those tagged 2 moved as one body. The undoped stacks' and crystalline oxides' values were calculated beforehand in our DFT code, with the same PAW files. A threshold shift is the vacuum step of a blank, which is the same stack with a layer of HfO₂, less this stack's. The learned potential is poor for open 4f shells, so it melted Y in place of Ho, and only the DFT relaxation tells the two apart. There Ho is trivalent, with its 4f electrons held in the core, so their levels are left out of the gap.", "check_against_measurements": "This method missed its check: for six elements, differences between mean shifts were 0.32 V off, where 0.25 was allowed and predicting no change gives 0.44. That supports a large change's direction, and not its size. The other quantities are unchecked. No measured shift was compared for Ho. No measured shift was compared for W.", "limits": "There is no silicon channel, gate metal or fixed charge, and the layer was put at the interface by hand. The potentials have no explicit long-range electrostatics. PET-MAD's energies favour large dipoles more than r²SCAN's do, so it probably exaggerates differences between layers. The slab's free faces can set its gap. The melt's height is fixed by an assumed volume for each oxide, which the added thickness mostly repeats.", "note": "This is one small glass. Its step scatters from glass to glass by 0.6 to 1.2 V, depending on the layer, so only the mean of many is a prediction. A state's shares are as our DFT code divides it among the atoms, and another division would give other shares.", "caution": "Some of these results are doubtful; see the notes after them.", "zero_of_the_shifts": "The blank only adds HfO₂ to HfO₂, which should shift nothing, yet its vacuum step lies 0.26 ± 0.05 V from that of the stack with no layer, for an unknown cause. So the zero of these shifts is unsure by about that much, and those from the blank were mostly more negative than the measured ones. This layer's mean shift is negative from the blank and positive from the stack with no layer, so the calculation doesn't show which way it moves a threshold.", "threshold_shift_of_all_cells_V": {"mean": -0.226, "standard_error": 0.082, "cells": 126, "mean_from_the_stack_with_no_layer": 0.037}, "r2SCAN": {"vacuum_step_hafnia_less_silica_eV": -1.417, "slab_gap_eV": 2.974, "highest_filled_state_shares": {"Si": 0.0, "O": 0.96, "Hf": 0.04, "Ho": 0.0, "W": 0.0}, "lowest_empty_state_shares": {"Si": 0.01, "O": 0.39, "Hf": 0.02, "Ho": 0.01, "W": 0.56}, "threshold_shift_V": -0.666, "largest_force_left_eV_per_angstrom": 0.075, "dopants": {"Ho": {"effective_coordination_number": 5.58, "oxygen_bond_angstrom": 2.262, "share_of_its_oxygens_on_Si": 0.42, "share_of_its_oxygens_on_Hf": 0.42}, "W": {"effective_coordination_number": 4.2, "oxygen_bond_angstrom": 1.808, "share_of_its_oxygens_on_Si": 0.12, "share_of_its_oxygens_on_Hf": 0.53}}, "Si_O_Si_bridges": 43, "oxygens_on_one_Si": 10, "O_O_bonds": 0}, "structure_from_the_learned_potentials": {"cell_angstrom": [10.5, 10.5, 30.0], "elements": "Si Si Si O O Si O Si O O O O O Si O Si O Si O O O Si O O Si O O O O O Si Si Si O Si Si O Si O O O O Si O Si O O O O O Si Si O O O Si Si O O O Si O O Si O O O O O O O O Hf O O O Hf O O O O O O O O O O O Hf Hf O O O O Hf O Hf Hf Hf Hf Hf O O O O Hf O Hf O Hf Hf O O O O Hf O O Hf O Hf Hf Hf O O Hf Hf O Hf Hf O O O O Hf O O O O O O O O O Ho O O O W Ho O O O O Ho O O O O W O O O O W Ho W O O O", "tags": "10000010011110101010001000001111110011000001101000111111111011110110100012221221221222211111122111212121121212221121112221122111221221211122122111111111111111111111111111", "positions_angstrom": [[4.102, 6.035, 11.754], [4.351, 6.326, 8.756], [2.448, 8.462, 7.907], [2.838, 4.144, 6.067], [7.627, 9.33, 5.21], [5.653, 1.527, 7.657], [5.174, 0.757, 8.961], [7.677, 0.293, 5.904], [6.146, 0.677, 6.337], [1.0, 1.93, 11.838], [9.568, 5.566, 11.895], [3.71, 6.3, 10.216], [4.831, 7.38, 12.269], [7.079, 5.138, 6.01], [7.008, 8.597, 11.185], [1.261, 4.443, 6.317], [6.052, 0.458, 16.434], [0.442, 7.311, 6.258], [5.201, 9.688, 12.939], [1.574, 8.473, 6.524], [0.241, 3.421, 5.516], [9.214, 2.897, 5.832], [9.804, 3.992, 9.887], [8.537, 1.519, 5.173], [8.112, 7.9, 5.84], [5.745, 7.101, 8.598], [7.882, 7.853, 7.46], [10.353, 6.924, 7.709], [2.011, 3.598, 10.217], [4.479, 9.308, 10.522], [0.196, 7.397, 9.273], [8.635, 8.634, 11.489], [8.757, 4.94, 10.65], [0.8, 6.048, 9.953], [7.291, 6.694, 8.45], [4.309, 4.074, 6.746], [8.921, 7.82, 12.923], [9.016, 6.212, 13.27], [3.362, 9.729, 8.255], [4.557, 2.524, 7.058], [8.149, 4.062, 5.448], [8.451, 0.153, 7.322], [8.473, 1.536, 8.19], [7.98, 6.132, 9.838], [3.929, 10.474, 9.56], [7.405, 5.312, 7.601], [1.391, 8.466, 9.151], [3.285, 7.091, 7.822], [7.002, 2.208, 8.26], [9.685, 7.836, 5.405], [5.441, 8.727, 11.664], [0.376, 2.139, 13.323], [7.659, 3.937, 11.376], [2.86, 5.541, 12.612], [4.735, 1.326, 14.242], [2.407, 2.288, 11.116], [5.073, 2.121, 12.834], [8.976, 1.216, 9.65], [5.961, 1.398, 11.739], [4.376, 4.826, 8.18], [6.618, 4.533, 12.556], [7.489, 5.598, 13.424], [6.024, 3.336, 13.437], [0.835, 4.479, 9.515], [0.984, 4.418, 7.937], [3.571, 2.558, 12.26], [3.723, 10.433, 18.61], [9.368, 2.627, 7.43], [2.89, 1.016, 10.235], [7.318, 6.586, 5.275], [1.026, 5.926, 5.679], [5.529, 4.662, 5.82], [0.643, 9.837, 20.576], [3.802, 6.425, 23.004], [6.289, 1.178, 24.763], [3.802, 9.924, 23.006], [9.454, 2.784, 20.416], [6.331, 6.425, 22.807], [1.084, 6.421, 22.828], [6.106, 2.321, 18.594], [6.288, 4.676, 24.761], [3.49, 1.171, 24.824], [0.976, 3.477, 13.995], [8.729, 8.172, 24.827], [1.044, 4.671, 24.784], [6.289, 8.181, 24.757], [9.058, 2.918, 23.012], [5.207, 8.5, 15.432], [4.023, 9.887, 20.559], [2.567, 7.039, 19.191], [8.903, 9.781, 19.734], [6.048, 10.183, 19.219], [1.115, 5.755, 16.427], [6.331, 9.932, 22.803], [2.341, 6.422, 24.407], [5.235, 8.318, 21.195], [9.668, 6.5, 20.202], [7.33, 10.29, 20.765], [10.176, 1.169, 23.307], [1.91, 5.276, 14.356], [7.582, 9.923, 24.391], [0.821, 10.469, 18.626], [1.086, 9.923, 22.826], [9.909, 4.651, 21.144], [4.658, 4.615, 21.241], [2.34, 2.92, 24.407], [7.8, 7.094, 20.063], [10.173, 4.669, 23.309], [9.662, 5.348, 18.385], [7.582, 6.422, 24.394], [2.34, 9.922, 24.408], [9.058, 9.92, 23.01], [10.246, 8.123, 21.29], [5.116, 1.019, 21.225], [6.333, 2.921, 22.804], [2.448, 3.731, 20.944], [2.516, 7.38, 14.505], [7.336, 9.968, 14.425], [7.581, 2.919, 24.393], [3.489, 8.172, 24.823], [4.92, 4.674, 23.288], [5.821, 2.996, 20.572], [6.0, 6.326, 20.541], [1.086, 2.916, 22.825], [3.804, 2.923, 23.008], [9.77, 2.23, 16.773], [2.201, 1.507, 18.729], [1.989, 5.424, 20.136], [4.919, 8.176, 23.285], [4.921, 1.174, 23.287], [2.469, 8.538, 20.462], [1.045, 8.173, 24.784], [8.728, 4.669, 24.825], [3.229, 10.152, 15.411], [10.174, 8.172, 23.309], [1.046, 2.835, 19.822], [3.678, 2.773, 19.754], [7.622, 1.729, 20.761], [1.045, 1.174, 24.784], [8.731, 1.168, 24.826], [10.186, 1.087, 21.239], [9.059, 6.421, 23.015], [3.488, 4.673, 24.822], [7.014, 4.509, 20.253], [9.701, 9.173, 17.736], [0.607, 9.002, 15.752], [4.514, 6.618, 19.254], [5.376, 5.028, 11.683], [5.247, 0.929, 17.929], [2.72, 2.124, 15.245], [9.279, 1.913, 13.347], [2.345, 0.576, 20.669], [9.557, 8.105, 10.239], [3.196, 4.202, 15.204], [9.573, 10.127, 14.241], [0.394, 7.616, 18.897], [1.221, 2.191, 16.991], [9.172, 4.055, 16.062], [9.115, 2.44, 18.536], [5.599, 10.004, 14.698], [10.086, 5.977, 14.43], [9.192, 0.403, 16.302], [9.026, 10.095, 12.012], [8.995, 7.268, 16.579], [9.838, 5.679, 16.632], [8.092, 1.551, 11.477], [2.361, 8.623, 15.744], [3.815, 1.857, 17.215], [0.924, 0.94, 14.285], [2.789, 7.96, 17.326]]}, "structure_after_r2SCAN": {"cell_angstrom": [10.5, 10.5, 30.0], "elements": "Si Si Si O O Si O Si O O O O O Si O Si O Si O O O Si O O Si O O O O O Si Si Si O Si Si O Si O O O O Si O Si O O O O O Si Si O O O Si Si O O O Si O O Si O O O O O O O O Hf O O O Hf O O O O O O O O O O O Hf Hf O O O O Hf O Hf Hf Hf Hf Hf O O O O Hf O Hf O Hf Hf O O O O Hf O O Hf O Hf Hf Hf O O Hf Hf O Hf Hf O O O O Hf O O O O O O O O O Ho O O O W Ho O O O O Ho O O O O W O O O O W Ho W O O O", "tags": "10000010011110101010001000001111110011000001101000111111111011110110100012221221221222211111122111212121121212221121112221122111221221211122122111111111111111111111111111", "positions_angstrom": [[4.13, 6.083, 11.772], [4.351, 6.326, 8.756], [2.448, 8.462, 7.907], [2.838, 4.144, 6.067], [7.627, 9.33, 5.21], [5.653, 1.527, 7.657], [5.173, 0.762, 8.96], [7.677, 0.293, 5.904], [6.146, 0.677, 6.337], [1.062, 1.985, 11.86], [9.588, 5.602, 11.916], [3.727, 6.306, 10.227], [4.836, 7.439, 12.278], [7.079, 5.138, 6.01], [7.02, 8.672, 11.225], [1.261, 4.443, 6.317], [6.012, 0.596, 16.498], [0.442, 7.311, 6.258], [5.22, 9.729, 13.009], [1.574, 8.473, 6.524], [0.241, 3.421, 5.516], [9.214, 2.897, 5.832], [9.82, 4.001, 9.922], [8.537, 1.519, 5.173], [8.112, 7.9, 5.84], [5.745, 7.101, 8.598], [7.882, 7.853, 7.46], [10.353, 6.924, 7.709], [2.033, 3.64, 10.206], [4.479, 9.371, 10.569], [0.184, 7.42, 9.275], [8.652, 8.693, 11.521], [8.776, 4.967, 10.674], [0.786, 6.068, 9.953], [7.291, 6.694, 8.45], [4.309, 4.074, 6.746], [8.924, 7.859, 12.936], [9.044, 6.26, 13.29], [3.362, 9.729, 8.255], [4.557, 2.524, 7.058], [8.149, 4.062, 5.448], [8.451, 0.153, 7.322], [8.473, 1.536, 8.19], [7.998, 6.141, 9.837], [3.922, 10.49, 9.558], [7.405, 5.312, 7.601], [1.39, 8.474, 9.149], [3.285, 7.091, 7.822], [7.002, 2.208, 8.26], [9.685, 7.836, 5.405], [5.452, 8.799, 11.71], [0.463, 2.193, 13.351], [7.688, 3.963, 11.416], [2.898, 5.604, 12.66], [4.704, 1.412, 14.254], [2.449, 2.334, 11.096], [5.104, 2.174, 12.848], [8.961, 1.23, 9.661], [6.046, 1.428, 11.81], [4.376, 4.826, 8.18], [6.648, 4.582, 12.584], [7.526, 5.633, 13.46], [6.03, 3.4, 13.465], [0.838, 4.499, 9.514], [0.984, 4.418, 7.937], [3.644, 2.62, 12.189], [3.701, 10.63, 18.725], [9.368, 2.627, 7.43], [2.881, 1.046, 10.209], [7.318, 6.586, 5.275], [1.026, 5.926, 5.679], [5.529, 4.662, 5.82], [0.624, 10.024, 20.654], [3.768, 6.63, 23.102], [6.255, 1.383, 24.861], [3.768, 10.129, 23.103], [9.438, 2.971, 20.49], [6.297, 6.63, 22.904], [1.05, 6.626, 22.925], [6.061, 2.502, 18.653], [6.254, 4.881, 24.858], [3.455, 1.376, 24.922], [1.024, 3.541, 14.026], [8.695, 8.378, 24.924], [1.009, 4.876, 24.881], [6.255, 8.386, 24.854], [9.024, 3.123, 23.11], [5.42, 8.59, 15.501], [3.993, 10.097, 20.675], [2.531, 7.228, 19.313], [8.876, 9.972, 19.766], [6.028, 10.389, 19.315], [1.121, 5.874, 16.485], [6.297, 10.137, 22.9], [2.306, 6.627, 24.504], [5.204, 8.525, 21.296], [9.637, 6.705, 20.3], [7.334, 10.48, 20.839], [10.142, 1.374, 23.404], [1.938, 5.357, 14.409], [7.548, 10.128, 24.489], [0.812, 10.653, 18.7], [1.051, 10.128, 22.924], [9.856, 4.85, 21.23], [4.618, 4.812, 21.339], [2.306, 3.125, 24.504], [7.769, 7.291, 20.175], [10.139, 4.874, 23.407], [9.668, 5.565, 18.469], [7.547, 6.627, 24.491], [2.306, 10.127, 24.505], [9.024, 10.126, 23.108], [10.195, 8.332, 21.385], [5.069, 1.236, 21.324], [6.299, 3.126, 22.902], [2.42, 3.908, 21.046], [2.571, 7.443, 14.611], [7.383, 10.213, 14.448], [7.547, 3.124, 24.49], [3.455, 8.377, 24.921], [4.886, 4.879, 23.385], [5.783, 3.19, 20.639], [5.962, 6.525, 20.643], [1.052, 3.121, 22.922], [3.77, 3.128, 23.106], [9.756, 2.392, 16.832], [2.173, 1.702, 18.803], [1.956, 5.606, 20.244], [4.885, 8.381, 23.383], [4.887, 1.379, 23.384], [2.444, 8.739, 20.57], [1.011, 8.378, 24.882], [8.693, 4.874, 24.922], [3.328, 10.188, 15.484], [10.14, 8.377, 23.406], [1.023, 3.029, 19.912], [3.645, 2.969, 19.84], [7.586, 1.924, 20.823], [1.011, 1.379, 24.881], [8.697, 1.374, 24.923], [10.137, 1.273, 21.326], [9.025, 6.626, 23.112], [3.454, 4.878, 24.919], [6.96, 4.708, 20.322], [9.724, 9.361, 17.802], [0.633, 9.148, 15.8], [4.475, 6.833, 19.371], [5.424, 5.102, 11.703], [5.224, 1.09, 18.003], [2.744, 2.211, 15.322], [9.365, 1.948, 13.38], [2.304, 0.782, 20.762], [9.556, 8.139, 10.256], [3.206, 4.281, 15.262], [9.613, 10.261, 14.307], [0.38, 7.84, 19.007], [1.203, 2.352, 17.034], [9.154, 4.226, 16.162], [9.139, 2.588, 18.605], [5.651, 10.115, 14.751], [10.111, 6.047, 14.459], [9.242, 0.549, 16.345], [9.074, 10.144, 12.056], [9.061, 7.46, 16.607], [9.849, 5.848, 16.706], [8.159, 1.588, 11.518], [2.372, 8.712, 15.819], [3.783, 2.005, 17.284], [1.023, 0.998, 14.307], [2.775, 8.09, 17.423]]}, "notes_on_the_results": {"known_limit": "Where our DFT code holds a lanthanide's 4f shell in the core, it uses pslibrary's PAW files with an added f projector. That projector was set by agreement with VASP, so a repeat in VASP isn't wholly independent. "}, "run_times": ["melt and quench of 2 cells with the learned potential PET-MAD, 64 runs (170 atoms): 2,266 to 6,085 s each on 4 vCPUs (AMD EPYC, Intel Xeon).", "r²SCAN relaxation in our DFT code, 127 runs (170 atoms): 151 to 2,371 s each on 16 vCPUs (AMD EPYC, Intel Xeon).", "HSE06 single point in our DFT code, 4 runs (170 atoms): 523 to 592 s each on 16 vCPUs (AMD EPYC)."]}